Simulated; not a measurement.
{"formula": "Mg2FeNi5B2", "space_group": "P4/mbm", "property": "Bader charges", "method": {"name": "r²SCAN, with Bader's analysis of the density", "program": "our DFT code", "known_error": "In our tests on over 100 crystals, our DFT code's and VASP's mean charges of an element differed by 0.01 e in the median, and by about 0.3 e at most, in perchlorates, where our DFT code's match a calculation with all the electrons."}, "notes": ["Sites are numbered by element in the order of the structure's list, and are given only where an element's atoms differ by 0.05 e or more.", "A Bader charge is not an oxidation state: in a salt it's usually smaller, and in an alloy it also counts how the atoms share the space.", "Our own script averages the atoms' charges, and gives any maximum of the density on a bond between two like atoms of a non-metal or metalloid to those atoms.", "Electrons between the atoms, as in an electride, count as an atom's unless the density has a maximum there.", "The remaining notes are on the crystal's structure and ground state.", "r²SCAN puts the magnetic metals Cr, Fe and Co too low in energy beside many of their compounds, so one that has been made can seem unstable, most of all where that element is among its competing phases.", "r²SCAN can give a metal moments that are too large, or that the real one lacks, and can choose the wrong order."], "structure": {"cell": {"a": 8.685, "c": 2.871}, "sites": [["Mg", "4g", 0.1774, 0.6774, 0], ["Fe", "2a", 0, 0, 0], ["Ni", "2c", 0, 0.5, 0.5], ["Ni", "8j", 0.0684, 0.2227, 0.5], ["B", "4g", 0.3788, 0.8788, 0]], "relaxed_in": "r²SCAN", "starting_structure": "a calculated one from the Alexandria database"}, "values": {"mean_charges_e": {"Mg": 1.62, "Fe": 0.27, "Ni": -0.52, "B": -0.46}, "charges_of_unlike_sites_e": {"Ni1": -0.4, "Ni2": -0.55}, "mean_basin_volumes_Å3": {"Mg": 5.1, "Fe": 12.2, "Ni": 13.7, "B": 8.6}}, "ground_state": {"method": "r²SCAN", "program": "our DFT code", "energy_above_hull_meV_per_atom": 45, "magnetic_order": "ferromagnetic"}, "run_times": {"this_property": ["Our DFT code, r²SCAN single point with Bader charges (20 atoms, 384 k-points, spin-polarised): 74 s on 16 vCPUs (Intel Xeon)."]}}